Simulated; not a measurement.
{"formula": "Ca3V2O8", "space_group": "C2/m", "property": "point defect", "of": {"defect": "Ca vacancy", "site": ["Ca", "4i", 0.1762, 0, 0.585]}, "method": {"name": "r²SCAN supercell at one k-point, searched from several starting structures in PBEsol, corrected for its size, and set against HSE06's band edges", "program": "VASP 6.6.1, with our DFT code for the band edges and the permittivity, and pydefect 0.10.1 for the correction", "known_error": "This sort of defect wasn't checked systematically, but donors' levels deeper than 0.1 eV were 0.4 eV from measured ones on average, and anion vacancies' 0.6 eV; formation energies were 0.5 eV off for Schottky and Frenkel pairs, nearly all in halides, and a like calculation of neutral oxygen vacancies was 0.8 eV off."}, "notes": ["The remaining notes are on the crystal's structure and ground state.", "In our tests on thirteen oxides of pentavalent V, the gap in r²SCAN was from 13% narrower than the measured one to 30% wider, and more often wider."], "caution": "Some of these results are doubtful; see the notes after them.", "structure": {"cell": {"a": 9.823, "b": 5.497, "c": 6.838, "beta": 114.38}, "sites": [["Ca", "2a", 0, 0, 0], ["Ca", "4i", 0.1762, 0, 0.585], ["V", "4i", 0.3943, 0, 0.2078], ["O", "4i", 0.2577, 0, 0.3055], ["O", "4i", 0.3177, 0, 0.9386], ["O", "8j", -0.0014, 0.2407, 0.2947]], "relaxed_in": "r²SCAN", "starting_structure": "a calculated one from the Materials Project"}, "values": {"stable_charges": null, "transition_levels": null, "formation_energy_with_fermi_level_at_valence_band_top_eV": null, "formation_energy_with_fermi_level_in_mid_gap_eV": null}, "ground_state": {"method": "r²SCAN", "program": "our DFT code", "energy_above_hull_meV_per_atom": 0, "magnetic_order": "none"}, "notes_on_the_results": {"notes": ["Charges from +2 to −2 were calculated, in a supercell of 78 atoms whose images lie 9.8 Å apart. There, at one mean-value k-point, away from Γ, VASP relaxed 26 defect structures with PBEsol, and then, with r²SCAN, the best at each charge that the defect held. A relaxation stops, often at its first step in the second functional, once it is predicted to gain under 4 meV more in the first or 8 meV in the second, and that gain is counted. One that runs out of steps may have up to 50 meV left. The size correction (after Kumagai and Oba) uses a static permittivity of 9 to 58 by axis. Of two sites it is on the one that is lowest at a charge of −2, by 1.97 eV in PBEsol. Its other charges were started only there, and on another site its levels may differ.", "The band edges are HSE06's, by our DFT code, 5.1 eV apart. Aligned by the mean electrostatic potential, HSE06's valence-band top lies 0.69 eV below r²SCAN's, and its conduction-band bottom 0.55 eV above r²SCAN's, whose gap is 3.85 eV with the supercell's settings. Unless it is said below, a deep level stays put while those edges move, so its depth changes by that edge's shift.", "The defect's levels aren't settled, since at a charge of +2, +1 and 0 the whole cell rearranged. Started from the same rearrangement, the perfect supercell falls by 0.10 eV in PBEsol, so at the search's rough settings the crystal itself isn't stable.", "The study goes on without counting those runs of the defect, so none of the numbers below is settled. That leaves no calculated state at a charge of +2 and +1, though one there may be stable. It may lie far lower, so any formation energy below may be far too high, and any charge beyond those that were calculated is a guess. Started from the distortion around one of the defect's states, the perfect supercell falls by 0.55 eV in PBEsol, and each state's energy may hold a gain of that kind. As the Fermi level rises through the gap, the defect's charge goes from 0 to −1, then −2. (0/−1) isn't settled: at a charge of 0, a state that holds its hole may be missing. (−1/−2) lies 1.17 eV above the valence-band top and 3.93 eV below the conduction-band bottom: its hole traps itself on a single O (one with 1 Ca and 1 V neighbours). That comes from the closed shell's own orbital, counted from the band edge, which avoids the self-interaction that spreads such a carrier. This level moves with that edge, so HSE06's shift is no part of its depth. It isn't known whether the defect can turn positive.", "At a charge of −2, its 6 nearest O (at first 2.24 to 2.56 Å away) move by up to 0.3 Å outwards and 0.1 Å inwards. At a charge of −1 the defect has the trapped hole. 60% of its orbital is on one O, with 16% on another O nearby. The first O's bond to V, of 1.67 Å, lengthens by 0.10 Å, and its bond to Ca, of 2.62 Å, lengthens by 0.41 Å. The O moves 0.29 Å relative to those neighbours.", "Formation energy, not settled: 0.10 eV with the Fermi level in mid-gap (3.99 eV or less at the valence-band top and −4.99 eV at the conduction-band bottom), under the conditions of growth that favour the defect most, with a chemical potential, counted from the element at 0 K, of −5.73 eV for Ca, in equilibrium with O₂ gas at 1000 K and 1 bar and solid Ca₂V₂O₇ from the Materials Project. Under the conditions that favour it least, it costs 1.86 eV more. Where the energy is below zero, the defect would form until it had moved the Fermi level.", "At a charge of −1 the defect can capture an electron from the conduction-band bottom, which frees 3.93 eV. Its luminescence isn't settled, since its levels aren't, so these numbers are only for information. The atoms then move, by 4.6 amu^½ Å in mass-weighted distance, and give 1.12 eV to phonons, so the emission peaks at 2.81 eV. Of that relaxation, 0.42 eV is the correction for the cell's size, mostly for the ions' polarisation beyond it. The motion and its forces are only those within the cell. By the forces that set off that motion, the phonons' mean energy is 75 meV, and so the Huang–Rhys factor is 15. That makes the band 0.68 eV wide at half its height in the cold, and 0.72 eV at 300 K. The two states' parabolas cross 1.8 eV up, which is the classical barrier to capture without light. Any error in HSE06's gap passes into these energies.", "At a charge of +2, +1 and 0 at least one starting structure didn't settle, or rearranged the whole cell, and is left out. At a charge of 0 or above, the vacancy's holes can bond the anions around it in many ways. So further starting structures brought those anions together, or moved one towards the empty site. The most promising new structures, if any, were also relaxed in r²SCAN, and count where it finds them clearly lower. A still lower one isn't ruled out.", "These further numbers aren't settled. States at a charge of +2 and 0 aren't counted, since the whole cell rearranged. If they are counted, then by r²SCAN's own states, at +2, 0, −1 and −2, without the trapped one, (+2/0) lies 0.69 eV above the valence-band top, (0/−2) lies 1.58 eV above the valence-band top and the metastable (0/−1) lies 2.21 eV above the valence-band top. A rearranged cell's energy may include the 0.10 eV that the perfect supercell gains too."]}, "run_times": {"this_property": ["Our DFT code, r²SCAN single point (13 atoms, 60 k-points): 10 s on 4 vCPUs (Intel Xeon Platinum 8259CL).", "Our DFT code, HSE06 single point with band energies (13 atoms, 30 k-points, bands at 5 k-points): 42 s on 16 vCPUs (AMD EPYC).", "Our DFT code, r²SCAN single point with band energies (13 atoms, 135 k-points, bands at 4 k-points): 8 s on 4 vCPUs (AMD EPYC).", "Our DFT code, r²SCAN DFPT Γ-point phonons, permittivity and Born charges with their ground state (13 atoms, 60 k-points, further k-points of its own for the field's response): 4.2 min on 4 vCPUs (AMD EPYC 7571).", "pydefect, finite-size charge corrections, 29 runs: 2 to 9 s each on 4 vCPUs, summing to 1.7 min.", "Its runs, timed or not, include those on the perfect crystal, and any on an element, but not those behind its hull of competing phases."]}}